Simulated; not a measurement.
{"formula": "Ni2RhPd", "space_group": "P4/mmm", "property": "magnetic ground state among collinear orders", "method": {"name": "r²SCAN", "program": "dft", "known_error": "On metals of V to Ni other than oxides and halides in our tests, it told rightly whether a magnet has a net moment or is an antiferromagnet in 82 of 96, made strong magnets' net moments 14% too large on average, and gave moments to 13 of 22 that have no magnetic order. Its competing phases and elements may have used any of our builds. Put on one zero, their energies agreed within 0.13 meV per atom in nine of ten, but about one magnetic run in fifty ended in another state."}, "notes": ["The moments are spins alone, and a site's is that within a sphere whose radius is about 0.4 of its atom's shortest bond.", "Moments that are too large can reverse the polarisation's sign, as they do in iron.", "In our tests r²SCAN made most magnetic metals' net moments too large, a few by over half. A weak moment can be several times too large, and even a large one may not be real."], "caution": "Some of these results are doubtful; see the notes after them.", "values": {"magnetic_order": "ferromagnetic", "kind_of_order_is_decided_in_this_method": true, "net_moment_μB_per_formula_unit": 3.06, "magnetisation_T": 0.7, "site_moments_μB": {"Ni": 0.98, "Rh": 0.97, "Pd": 0.32}, "spin_polarisation_at_fermi_level_percent": -62, "list_of_orders": [{"order": "parallel spins", "energy_meV_per_magnetic_atom": 0}, {"order": "spins opposed in none of the Ni–Ni pairs at 2.65 Å, none at 3.52 Å and all at 3.68 Å", "energy_meV_per_magnetic_atom": 19.9}, {"order": "spins opposed in all of the Ni–Ni pairs at 2.65 Å, all at 3.52 Å and all at 3.68 Å (no moment on Rh)", "energy_meV_per_magnetic_atom": 52}, {"order": "spins opposed in none of the Ni–Ni pairs at 2.65 Å, all at 3.52 Å and all at 3.68 Å (no moment on Rh)", "energy_meV_per_magnetic_atom": 64}]}, "structure": {"cell": {"a": 2.651, "c": 7.206}, "sites": [["Ni", "2g", 0, 0, 0.2443], ["Rh", "1c", 0.5, 0.5, 0], ["Pd", "1d", 0.5, 0.5, 0.5]], "relaxed_in": "r²SCAN", "starting_structure": "a calculated one from the Alexandria database"}, "ground_state": {"method": "r²SCAN", "program": "dft", "energy_above_hull_meV_per_atom": 29}, "notes_on_the_results": {"notes": ["By their coarse meshes of k-points, the list's energies can be several meV off.", "The polarisation is averaged over about 0.1 eV, and is negative since it favours the minority spin.", "This is the lowest state found from 15 collinear starts. The list's distances and energies, per Ni or Rh atom, are from rougher runs with fewer k-points, on the structure relaxed from parallel spins. With the two compared states relaxed and with the full k-points, the best other state lies 19.9 meV per Ni or Rh atom higher. The list leaves out further states, from +72 up.", "The ground state leaves out spin–orbit coupling, which is strong on Rh, and can change or remove the moments, and with them the order and any gap."]}}